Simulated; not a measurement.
{"series": "dissociative adsorption, as the site changes (reaction: AsH₂C(CH₃)₃(g) → AsHC(CH₃)₃* + H*; crystal: Si; face: (001)-2×1; cover of the other sites: H)", "what_changes": "the site", "about": "These values are gathered from the members' own records, and the series may have further members that aren't given here. A pair of members is compared in the methods that have both. The methods disagree on it if two put it in opposite orders, each by more than any stated margin, and it's otherwise too close to tell if one is within that margin. Signs are counted likewise. A percentage is null where the mean size is within the margin. Agreement between methods doesn't show that they're right.", "quantities": [{"quantity": "the adsorption energy, in eV", "methods_and_checks": [{"for": ["at neighbouring atoms of two dimers in one row (bare Si and bare Si)"], "about": "Plane-wave PAW DFT on slabs in the DFT code, with no zero-point terms. A learned potential proposed the structures, r²SCAN+rVV10 converged them, and any other method is a single point on those. This sort of step missed our check against measurements. Against 3 measured activation energies of hydrides' and HCl's sticking on Si(001) and Ge(001), with zero-point terms added and the lowest of our mechanisms for each, r²SCAN+rVV10 was off by 0.33 eV on average (98% of their mean size), and too low in each. On the same structures the error was 0.26 eV (77%) in HSE06-D3(BJ), 0.21 eV (62%) in rev-vdW-DF2, 0.19 eV (57%) in RPBE. An apparent activation energy of sticking is only a rough measure of the saddle's energy from the gas. RPBE has no dispersion term, so can put a state that dispersion binds, as it does a large adsorbed molecule, far too high. The methods' agreement is therefore also counted without it."}, {"for": ["at the two atoms of one dimer (bare Si and bare Si)"], "about": "Plane-wave PAW DFT on slabs in the DFT code, with no zero-point terms. A learned potential proposed the structures, r²SCAN+rVV10 converged them, and any other method is a single point on those. This sort of step missed our check against measurements. Against 3 measured activation energies of hydrides' and HCl's sticking on Si(001) and Ge(001), with zero-point terms added and the lowest of our mechanisms for each, r²SCAN+rVV10 was off by 0.33 eV on average (98% of their mean size), and too low in each. On the same structures the error was 0.26 eV (77%) in HSE06-D3(BJ), 0.21 eV (62%) in rev-vdW-DF2, 0.19 eV (57%) in RPBE. An apparent activation energy of sticking is only a rough measure of the saddle's energy from the gas. RPBE has no dispersion term, so can put a state that dispersion binds, as it does a large adsorbed molecule, far too high. The methods' agreement is therefore also counted without it. A value “on a cluster” is a hybrid's on the slab, corrected to the named method on a cluster that is cut from it, and so isn't independent of that hybrid's."}], "members": [{"member": "at neighbouring atoms of two dimers in one row (bare Si and bare Si)", "r²SCAN+rVV10": -1.19, "HSE06-D3(BJ)": -1.46, "rev-vdW-DF2": -1.24, "RPBE": -0.43, "ωB97M-V": -1.53}, {"member": "at the two atoms of one dimer (bare Si and bare Si)", "r²SCAN+rVV10": -1.28, "HSE06-D3(BJ)": -1.51, "rev-vdW-DF2": -1.13, "RPBE": -0.32, "ωB97M-V on a cluster": -1.35}], "agreement": {"margin": 0.03, "all methods but RPBE and ωB97M-V on a cluster": {"on_each_member's_sign": {"agree": 2, "disagree": 0}, "on_each_pair's_order": {"agree": 0, "disagree": 1}}, "all methods": {"on_each_member's_sign": {"agree": 2, "disagree": 0}, "on_each_pair's_order": {"agree": 0, "disagree": 1}}, "HSE06-D3(BJ) against r²SCAN+rVV10": {"on_each_member's_sign": {"agree": 2, "disagree": 0}, "on_each_pair's_order": {"agree": 1, "disagree": 0}, "mean_difference": -0.25, "mean_absolute_difference_as_percent_of_the_mean_size": 20.2, "mean_absolute_difference_in_changes_between_members_as_percent_of_their_mean_size": 44.4}, "rev-vdW-DF2 against r²SCAN+rVV10": {"on_each_member's_sign": {"agree": 2, "disagree": 0}, "on_each_pair's_order": {"agree": 0, "disagree": 1}, "mean_difference": 0.05, "mean_absolute_difference_as_percent_of_the_mean_size": 8.1, "mean_absolute_difference_in_changes_between_members_as_percent_of_their_mean_size": 222.2}, "RPBE against r²SCAN+rVV10": {"on_each_member's_sign": {"agree": 2, "disagree": 0}, "on_each_pair's_order": {"agree": 0, "disagree": 1}, "mean_difference": 0.86, "mean_absolute_difference_as_percent_of_the_mean_size": 69.6, "mean_absolute_difference_in_changes_between_members_as_percent_of_their_mean_size": 222.2}}}, {"quantity": "the reaction energy, in eV", "methods_and_checks": [{"for": ["at neighbouring atoms of two dimers in one row (bare Si and bare Si)"], "about": "Plane-wave PAW DFT on slabs in the DFT code, with no zero-point terms. A learned potential proposed the structures, r²SCAN+rVV10 converged them, and any other method is a single point on those. This sort of step missed our check against measurements. Against 3 measured activation energies of hydrides' and HCl's sticking on Si(001) and Ge(001), with zero-point terms added and the lowest of our mechanisms for each, r²SCAN+rVV10 was off by 0.33 eV on average (98% of their mean size), and too low in each. On the same structures the error was 0.26 eV (77%) in HSE06-D3(BJ), 0.21 eV (62%) in rev-vdW-DF2, 0.19 eV (57%) in RPBE. An apparent activation energy of sticking is only a rough measure of the saddle's energy from the gas. RPBE has no dispersion term, so can put a state that dispersion binds, as it does a large adsorbed molecule, far too high. The methods' agreement is therefore also counted without it."}, {"for": ["at the two atoms of one dimer (bare Si and bare Si)"], "about": "Plane-wave PAW DFT on slabs in the DFT code, with no zero-point terms. A learned potential proposed the structures, r²SCAN+rVV10 converged them, and any other method is a single point on those. This sort of step missed our check against measurements. Against 3 measured activation energies of hydrides' and HCl's sticking on Si(001) and Ge(001), with zero-point terms added and the lowest of our mechanisms for each, r²SCAN+rVV10 was off by 0.33 eV on average (98% of their mean size), and too low in each. On the same structures the error was 0.26 eV (77%) in HSE06-D3(BJ), 0.21 eV (62%) in rev-vdW-DF2, 0.19 eV (57%) in RPBE. An apparent activation energy of sticking is only a rough measure of the saddle's energy from the gas. RPBE has no dispersion term, so can put a state that dispersion binds, as it does a large adsorbed molecule, far too high. The methods' agreement is therefore also counted without it. A value “on a cluster” is a hybrid's on the slab, corrected to the named method on a cluster that is cut from it, and so isn't independent of that hybrid's."}], "members": [{"member": "at neighbouring atoms of two dimers in one row (bare Si and bare Si)", "r²SCAN+rVV10": -2.82, "HSE06-D3(BJ)": -2.99, "rev-vdW-DF2": -2.79, "RPBE": -2.03, "ωB97M-V": -3.21}, {"member": "at the two atoms of one dimer (bare Si and bare Si)", "r²SCAN+rVV10": -2.75, "HSE06-D3(BJ)": -2.88, "rev-vdW-DF2": -2.52, "RPBE": -1.62, "ωB97M-V on a cluster": -2.84}], "agreement": {"margin": 0.03, "all methods but RPBE and ωB97M-V on a cluster": {"on_each_member's_sign": {"agree": 2, "disagree": 0}, "on_each_pair's_order": {"agree": 1, "disagree": 0}}, "all methods": {"on_each_member's_sign": {"agree": 2, "disagree": 0}, "on_each_pair's_order": {"agree": 1, "disagree": 0}}, "HSE06-D3(BJ) against r²SCAN+rVV10": {"on_each_member's_sign": {"agree": 2, "disagree": 0}, "on_each_pair's_order": {"agree": 1, "disagree": 0}, "mean_difference": -0.15, "mean_absolute_difference_as_percent_of_the_mean_size": 5.4, "mean_absolute_difference_in_changes_between_members_as_percent_of_their_mean_size": 57.1}, "rev-vdW-DF2 against r²SCAN+rVV10": {"on_each_member's_sign": {"agree": 2, "disagree": 0}, "on_each_pair's_order": {"agree": 1, "disagree": 0}, "mean_difference": 0.13, "mean_absolute_difference_as_percent_of_the_mean_size": 4.7, "mean_absolute_difference_in_changes_between_members_as_percent_of_their_mean_size": 285.7}, "RPBE against r²SCAN+rVV10": {"on_each_member's_sign": {"agree": 2, "disagree": 0}, "on_each_pair's_order": {"agree": 1, "disagree": 0}, "mean_difference": 0.96, "mean_absolute_difference_as_percent_of_the_mean_size": 34.5, "mean_absolute_difference_in_changes_between_members_as_percent_of_their_mean_size": 485.7}}}]}